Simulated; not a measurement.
{"formula": "Cr4RuIr3", "space_group": "I4/mmm", "property": "altermagnetism and spin splitting", "method": {"name": "r²SCAN", "program": "dft", "known_error": "Its classing of a given order agreed with a second analysis for all 137 antiferromagnets in our tests, so it is as sure as the calculated order and structure."}, "notes": ["In the calculated order, spins are opposed in all of the Cr–Cr pairs at 2.71 Å and in none at 3.70 Å. The real crystal's pattern can be another.", "The values leave out spin–orbit coupling.", "The remaining notes are on the crystal's structure and ground state.", "r²SCAN puts the magnetic metals Cr, Fe and Co too low in energy beside many of their compounds, so one that has been made can seem unstable, most of all where that element is among its competing phases.", "r²SCAN can give a metal moments that are too large, or that the real one lacks, and can choose the wrong order.", "r²SCAN's large moments on Cr made several metals' volumes over 5% too large in our tests."], "structure": {"cell": {"a": 3.827, "c": 14.81}, "sites": [["Cr", "8g", 0, 0.5, 0.1249], ["Ru", "2a", 0, 0, 0], ["Ir", "2b", 0, 0, 0.5], ["Ir", "4e", 0, 0, 0.2497]], "relaxed_in": "r²SCAN", "starting_structure": "a calculated one from the Alexandria database"}, "values": {"is_altermagnet": false, "largest_spin_moment_within_a_sphere_μB": 2.63, "best_other_order_less_best_altermagnet_meV_per_magnetic_atom": -39}, "ground_state": {"method": "r²SCAN", "program": "dft", "energy_above_hull_meV_per_atom": 53, "magnetic_order": "antiferromagnetic"}, "notes_on_the_results": {"notes": ["It isn't an altermagnet, since a translation takes one spin's atoms to the other's, which makes the two spins' bands the same at every k-point. Of the orders that were searched, the best altermagnet lies 39 meV per Cr higher. That compares the best order of each sort on the structure and k-points of the search's rougher runs, and so leaves out what each gains by relaxing."]}}